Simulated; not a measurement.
{"formula": "Mg6Bi2PN", "space_group": "Fm-3m", "property": "elastic stiffness", "method": {"name": "r²SCAN, from the stresses under strains of about 1% with the atoms relaxed, at 0 K", "program": "dft", "known_error": "In our tests of r²SCAN on semiconductors and insulators without moments, the bulk modulus was typically 6% from the measured one (167 crystals), and the shear modulus 4%, mostly too high (57)."}, "notes": ["The constants are the independent ones, in Voigt's notation.", "The first three moduli are a polycrystal's, as Hill's means of Reuss's and Voigt's bounds, and they give the sound speeds and the Debye temperature. The hydrostatic bulk modulus is a single crystal's, in the limit of zero pressure. The minimum conductivity is Cahill's estimate of what vibrations alone would carry in the same solid fully disordered, at high temperature, and isn't the crystal's.", "An elastically stable crystal can still have unstable vibrations.", "The values leave out spin–orbit coupling.", "The remaining notes are on the crystal's structure and ground state.", "The ground state's two gaps alone don't show whether spin–orbit coupling has inverted the bands.", "Without spin–orbit coupling, the gap in r²SCAN of a compound of Pb, Bi or Po can be far wider than the real one, as it is in PbTe and Bi₂Te₃.", "With spin–orbit coupling a gap in r²SCAN is usually too narrow, unless the bands are inverted, so it needn't be nearer the real one than the gap without."], "structure": {"cell": {"a": 9.273}, "sites": [["Mg", "24e", 0.27, 0, 0], ["Bi", "8c", 0.25, 0.25, 0.25], ["P", "4a", 0, 0, 0], ["N", "4b", 0.5, 0.5, 0.5]], "relaxed_in": "r²SCAN", "starting_structure": "a calculated one from the Materials Project"}, "values": {"bulk_modulus_GPa": 65.4, "shear_modulus_GPa": 41.6, "young_modulus_GPa": 103, "poisson_ratio": 0.24, "elastically_stable": true, "elastic_constants_GPa": {"C11": 129, "C12": 33.4, "C44": 37.9}, "density_g_per_cm3": 5.07, "hydrostatic_bulk_modulus_GPa": 65.4, "bulk_modulus_bounds_GPa": [65.4, 65.4], "shear_modulus_bounds_GPa": [41.4, 41.9], "universal_anisotropy_index": 0.07, "bulk_over_shear_modulus": 1.57, "young_moduli_along_x_y_z_GPa": [116, 116, 116], "linear_compressibilities_along_x_y_z_per_TPa": [5.1, 5.1, 5.1], "longitudinal_sound_speed_km_per_s": 4.88, "transverse_sound_speed_km_per_s": 2.87, "mean_sound_speed_km_per_s": 3.18, "debye_temperature_K": 349, "minimum_lattice_thermal_conductivity_W_per_m_K": 0.8}, "ground_state": {"method": "r²SCAN", "program": "dft", "energy_above_hull_meV_per_atom": 35, "magnetic_order": "none"}, "run_times": {"this_property": ["r²SCAN relaxation in a fixed cell for the elastic constants, 2 runs (10 atoms, 7×7×7 k-mesh): 13 s (3 steps) and 16 s (4 steps) on 16 vCPUs (AMD EPYC).", "r²SCAN relaxation in a fixed cell for the elastic constants (10 atoms, 7×7×7 k-mesh, 1 step): 11 s on 4 vCPUs (AMD EPYC).", "Together these used 8.5 vCPU-minutes."]}}